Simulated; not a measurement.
{"formula": "YIn2Sn2", "space_group": "Cmcm", "property": "Bader charges", "method": {"name": "r²SCAN, with Bader's analysis of the density", "program": "our DFT code", "known_error": "In our tests on over 100 crystals, our DFT code's and VASP's mean charges of an element differed by 0.01 e in the median, and by about 0.3 e at most, in perchlorates, where our DFT code's match a calculation with all the electrons."}, "notes": ["Sites are numbered by element in the order of the structure's list, and are given only where an element's atoms differ by 0.05 e or more.", "A Bader charge is not an oxidation state: in a salt it's usually smaller, and in an alloy it also counts how the atoms share the space.", "Our own script averages the atoms' charges, and gives any maximum of the density on a bond between two like atoms of a non-metal or metalloid to those atoms.", "Electrons between the atoms, as in an electride, count as an atom's unless the density has a maximum there.", "The values leave out spin–orbit coupling.", "The remaining notes are on the crystal's structure and ground state.", "r²SCAN puts grey tin, the reference for Sn, about 0.1 eV per atom too far below white tin, the metal (against the real difference in Mehl et al., arXiv:2010.07168). So a metal's formation energy can be about 0.1 eV too high for each Sn atom, as our fit to measured intermetallics also finds, with a wide scatter. That changes its energy above the hull only where elemental Sn is a competing phase."], "values": {"mean_charges_e": {"Y": 1.53, "In": -0.07, "Sn": -0.69}, "charges_of_unlike_sites_e": {"Sn1": -0.89, "Sn2": -0.5}, "mean_basin_volumes_Å3": {"Y": 17.3, "In": 26.2, "Sn": 30.2}}, "structure": {"cell": {"a": 4.383, "b": 27, "c": 4.395}, "sites": [["Y", "4c", 0, 0.1564, 0.25], ["In", "4c", 0, 0.5484, 0.25], ["In", "4c", 0, 0.9454, 0.25], ["Sn", "4c", 0, 0.358, 0.25], ["Sn", "4c", 0, 0.7501, 0.25]], "relaxed_in": "r²SCAN", "starting_structure": "a calculated one from the Alexandria database"}, "ground_state": {"method": "r²SCAN", "program": "our DFT code", "energy_above_hull_meV_per_atom": 77, "magnetic_order": "none"}, "run_times": {"this_property": ["Our DFT code, r²SCAN single point with Bader charges (10 atoms, 336 k-points): 34 s on 16 vCPUs (AMD EPYC)."]}}